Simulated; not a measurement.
{"property": "capture of carriers at a defect's level", "host": "germanium", "formula": "Ge", "space_group": "Fd-3m", "defect": "As on a site of Ge next to As on a site of Ge", "symbol": "As_Ge–As_Ge", "level": "(+1/0)", "method": "Every value is calculated by DFT, and not measured, in our plane-wave PAW DFT code. Each is under its method's name: the screened hybrid HSE06; DD-r²SCAN, which is r²SCAN with a share of 1/ε∞ = 0.065 of unscreened exact exchange; the middle-range hybrid HISS; or plain r²SCAN, whose gap is too narrow. The cell has 216 sites, on the measured lattice (at 298 K, doi:10.1107/S0021889875010965), with a shifted 2×2×2 k-mesh and smooth cutoffs centred on 360 eV (HSE06 and HISS) and 390 eV (DD-r²SCAN and r²SCAN). The defect's runs and the band edges take large frozen cores for Ge. Each charge's start came from a search of many sites, shapes and spins in r²SCAN and HSE06, on an earlier build. HSE06 relaxed those starts. To find two states that a downhill path joins, one charge's structure is then given the other charge and relaxed. Each method relaxed both states at those spins, and followed each along the line through the minima, with closed shells kept unpolarised. Lower electronic states were searched for at both minima's structures, and not at the other points. The points take a looser SCF tolerance than the default, which moved a test's energy by under 0.2 meV. Where the carrier leaves its orbital on the defect, the difference of the two curves is extended as a straight line. Levels have Kumagai and Oba's correction (Phys. Rev. B 89, 195205), and count from that method's own band edges. Cross-sections follow Alkauskas, Yan and Van de Walle (Phys. Rev. B 90, 075202), on each method's anharmonic curves. All take HSE06's electron–phonon coupling with the bands within 26 meV of the edge, uncorrected for the cell's charge, and a point charge's Sommerfeld factor at HSE06's harmonic mean mass. That analysis is by our own code. There is no spin–orbit coupling, dispersion term, vibrational entropy or narrowing of the gap by vibrations.", "lab_check": {"result": "This kind missed most of the marks that were set before it was compared with measurements. Only its levels passed. The figures are HSE06's, mostly for Si, Ge and GaN, and no gate oxide or silicon nitride was checked.", "levels": "Passed in HSE06 and DD-r²SCAN, and missed in the other two. 55 of 57 were found, and missed by 0.13 eV on average (10% of the gap), and by up to 0.67. DD-r²SCAN's missed by 0.13, HISS's by 0.18 and r²SCAN's by 0.28. Differences within a host missed by 0.14 eV, which is 90% of their mean size, though those over 0.2 eV had the right sign in 93% of pairs. The only three in oxides (Ga₂O₃ and ZnO) were all about 0.4 eV too shallow (34 to 71% of their depth). HSE06's gaps of GaN and AlN are 8% too narrow, and the other hybrids' 5 to 16% too wide. Oxides' gaps may be further off.", "relaxation_energies": "Missed. 20 were too large by 0.17 eV on average (53% of the measured mean), as an offset and not a factor, and the other hybrids' were larger still. In GaN about 0.07 eV of that comes from how the measured ones are defined. Changes within a host were good to 28%, and those over 0.1 eV had the right sign in 96% of pairs. Ten phonon energies were 37% too low, largely as they leave out the ions beyond the cell.", "light": "Missed. All 16 energies were too low, by 0.45 eV on average (17%; DD-r²SCAN's missed by 12% and HISS's by 11%) and by up to 1.3 in ZnO, though changes over 0.2 eV within a host all had the right sign. Ten widths in GaN were within 11% on average, but their order was unreliable.", "cross_sections": "Missed badly. 30 of 44 got a value. The 16 that release under three times their relaxation energy were off by a median factor of 10, and by up to 10⁵. The other 14 were off by a median factor of about 6,000, and by up to 10¹⁰ or more, nearly all too low, as were all 7 at attractive centres.", "barriers": "Missed. The cross-sections' own had a value for only 11, which missed by 0.02 eV on average, or as much as their size. Of the 16 classical barriers on the curves, 8 were under 0.1 eV, and the rest were 0.12 to 2.3 eV. So a high barrier or a small cross-section here doesn't show that the real capture is slow."}, "known_error": "A random sample, of 69 levels of 25 defects, was repeated in HSE06 in a cell about twice as large, at one k-point. In gaps over 2 eV the levels moved by 0.3% of the gap on average, the relaxation energies by 1.5% of their mean and the barriers by 5% of theirs. In narrower gaps those were 1.3%, 7% and 27%, the last mostly in a few cases. Cross-sections typically moved under twofold, but at worst by over 10⁵ (in Ge). By the later, fuller set of those repeats, about one in nine distances between the minima, and one in seven Huang–Rhys factors, moved by 10% or more. Searching 26 crossings in all coordinates changed their barriers by about 20% of their mean, and lowered 5 by over 0.1 eV. In a small cell, VASP's HSE06 repeated 172 sums of the two relaxation energies to 0.3% of their mean in the wider gaps, and to 0.5% in the narrower. In one more it ended in another electronic state, and was 55% higher. A barrier that rests on an extended curve is rough. Searching 61 defects again, with three times the random moves, found a lower state at 7 of their 183 stable charges (4%).", "definitions": "Q is the mass-weighted distance along the straight line from the higher charge's minimum (x = 0) to the lower's (x = 1). A charge's relaxation energy is its energy at the other's structure above its own minimum. Its phonon energy is from the cell's curvature along Q about that minimum, and its Huang–Rhys factor counts the phonons in its relaxation. A barrier on the curves is the least classical energy at which the two states meet, with the carrier at its band's edge. Tunnelling or a crossing off the line can make a real activation energy far lower, and a repulsive centre's field adds to it. Marcus's is (released − λ)²/4λ, for the mean relaxation energy λ, where the two are within twofold. A capture is inverted if it releases more than the final charge's relaxation energy. Light's energies are vertical ones, between the level and that band's edge. They're given where they lie in the gap and both charges keep the carrier on the defect, and don't show that it glows. A width is at half height, for a Gaussian. It takes one vibration along the line for all those in the cell, and so is narrower than they would give wherever soft and stiff ones both take part. A cross-section is for direct capture by many phonons alone, into one final structure, and is the coefficient over √(3kT/m), with the density-of-states mass. It leaves out capture through excited or hydrogen-like states, other vibrations, Auger capture and light, so a real one can be far larger. The carrier is taken to be in its band, though many oxides trap holes by themselves. A host's atom between the sites, with an empty site beside it, has sometimes just swung aside by about 1 Å, with its bonds whole. A small v is a vacancy.", "notes_with_values_in_HSE06_unless_they_name_another_method": ["Some of these results are doubtful; see the notes after them."], "band_gap_eV": {"HSE06": 0.79, "DD-r²SCAN": 0.7, "HISS": 1.06, "r²SCAN": 0.45}, "level_above_valence_band_eV": {"HSE06": 0.55, "DD-r²SCAN": 0.5, "HISS": 0.73, "r²SCAN": 0.34}, "distance_between_the_minima_u½Å": {"HSE06": 2.36, "DD-r²SCAN": 2.09, "HISS": 2.44, "r²SCAN": 1.21}, "longest_move_of_an_atom_Å": {"HSE06": 0.07, "DD-r²SCAN": 0.06, "HISS": 0.09, "r²SCAN": 0.07}, "states": [{"charge": 1, "net_spin_μB": 1, "structure_in_HSE06": "One As lies on a 4-fold site of Ge, with 3 Ge at 2.46 Å and 1 As at 2.71 Å. One As lies on a 4-fold site of Ge, with 3 Ge at 2.46 Å and 1 As at 2.71 Å. Those two atoms are 2.71 Å apart.", "relaxation_energy_eV": {"HSE06": 0.11, "DD-r²SCAN": 0.08, "HISS": 0.13, "r²SCAN": 0.03}, "phonon_energy_meV": {"HSE06": 12, "DD-r²SCAN": 13, "HISS": 14, "r²SCAN": 12}, "Huang_Rhys_factor": {"HSE06": 8.4, "DD-r²SCAN": 6.6, "HISS": 9.8, "r²SCAN": 2.2}}, {"charge": 0, "net_spin_μB": 0, "structure_in_HSE06": "One As lies on a 4-fold site of Ge, with 3 Ge at 2.43 Å and 1 As at 2.85 Å. One As lies on a 4-fold site of Ge, with 3 Ge at 2.43 Å and 1 As at 2.85 Å. Those two atoms are 2.85 Å apart.", "relaxation_is_a_rough_one_from_an_extended_curve_in": "r²SCAN", "relaxation_energy_eV": {"HSE06": 0.08, "DD-r²SCAN": 0.06, "HISS": 0.11, "r²SCAN": 0.02}, "phonon_energy_meV": {"HSE06": 12, "DD-r²SCAN": 11, "HISS": 13, "r²SCAN": 9}, "Huang_Rhys_factor": {"HSE06": 6.9, "DD-r²SCAN": 5.1, "HISS": 8.6, "r²SCAN": 1.9}}], "electron_capture": {"reaction": "As_Ge–As_Ge(+1) + e⁻ → As_Ge–As_Ge(0)", "centre": "attractive", "energy_released_eV": {"HSE06": 0.24, "DD-r²SCAN": 0.2, "HISS": 0.33, "r²SCAN": 0.11}, "barrier_rests_on_an_extended_curve_in": "HSE06, DD-r²SCAN, HISS and r²SCAN", "barrier_on_the_curves_eV": {"HSE06": 0.1, "DD-r²SCAN": 0.15, "HISS": 0.13, "r²SCAN": 0.09}, "Marcus's_barrier_eV": {"HSE06": 0.06, "DD-r²SCAN": 0.06, "HISS": 0.09, "r²SCAN": 0.09}, "emitted_light_eV": {"HSE06": 0.16, "DD-r²SCAN": 0.14, "HISS": 0.22}, "its_width_at_0_K_eV": {"HSE06": 0.06, "DD-r²SCAN": 0.05, "HISS": 0.08}, "absorbed_light_that_frees_the_carrier_eV": {"HSE06": 0.34, "DD-r²SCAN": 0.28, "HISS": 0.47, "r²SCAN": 0.13}, "direct_multiphonon_cross_section_at_300_K_cm²": {"HSE06": 1.3e-14, "DD-r²SCAN": 4.1e-15, "HISS": 4.4e-15, "r²SCAN": 2.2e-14}, "its_range_among_the_hybrids_in_decades": 0.5, "in_HSE06": {"coupling_eV_per_u½Å": 0.021, "coupling_taken_at": "As_Ge–As_Ge(0)", "Sommerfeld_factor_at_300_K": 3.8, "coefficient_at_300_K_cm³_per_s": 3.2e-07, "cross_section_cm²": {"150 K": 2.2e-15, "450 K": 2.3e-14}, "its_activation_energy_near_300_K_eV": 0.05}}, "hole_capture": {"reaction": "As_Ge–As_Ge(0) + h⁺ → As_Ge–As_Ge(+1)", "centre": "neutral", "energy_released_eV": {"HSE06": 0.55, "DD-r²SCAN": 0.5, "HISS": 0.73, "r²SCAN": 0.34}, "barrier_rests_on_an_extended_curve_in": "r²SCAN", "barrier_on_the_curves_eV": {"HSE06": 0.4, "DD-r²SCAN": 0.37, "HISS": 0.67, "r²SCAN": 0.82}, "Marcus's_barrier_eV": {"HSE06": 0.57, "DD-r²SCAN": 0.67, "HISS": 0.74, "r²SCAN": 1.18}, "emitted_light_eV": {"HSE06": 0.45, "DD-r²SCAN": 0.42, "HISS": 0.6, "r²SCAN": 0.31}, "its_width_at_0_K_eV": {"HSE06": 0.09, "DD-r²SCAN": 0.08, "HISS": 0.1, "r²SCAN": 0.05}, "absorbed_light_that_frees_the_carrier_eV": {"HSE06": 0.64, "DD-r²SCAN": 0.56, "HISS": 0.85}, "doubts_on_the_cross_section": "In HSE06 the capture releases over three times its relaxation energy, where one vibration gives far too little, and other routes usually take over. The coupling along the line is very weak, as it is where symmetry forbids it, so other vibrations, or a band just past the edge, may carry the capture.", "direct_multiphonon_cross_section_at_300_K_cm²": {"HSE06": "under 1e-24", "DD-r²SCAN": "under 1e-24", "HISS": "under 1e-24", "r²SCAN": "under 1e-24"}, "in_HSE06": {"coupling_eV_per_u½Å": 0.0, "coupling_taken_at": "As_Ge–As_Ge(+1)", "Sommerfeld_factor_at_300_K": 1.0}}, "agreement_between_methods": {"the_level_lies": {"in the gap's upper half": "HSE06, DD-r²SCAN, HISS and r²SCAN"}, "the_lower_barrier_on_the_curves_is": {"the electron's": "HSE06, DD-r²SCAN, HISS and r²SCAN"}, "the_electron's_capture_is": {"inverted": "HSE06, DD-r²SCAN, HISS and r²SCAN"}, "the_hole's_capture_is": {"inverted": "HSE06, DD-r²SCAN, HISS and r²SCAN"}, "range_of_λ_among_the_hybrids_as_percent_of_its_mean": 57}, "atoms_in_HSE06": {"orbital_that_takes_the_carrier": "By Löwdin's projections at x = 0.5 and one k-point, which can make like atoms differ, it has 25% on As2 (mostly p) and 25% on As1 (mostly p), and 8% on the half of the atoms that is furthest from the defect.", "bonds_and_near_distances_that_change_most_Å_from_+1_to_0": ["As1–As2 2.711 → 2.851", "Ge2–As2 2.465 → 2.433", "Ge4–As2 2.465 → 2.433", "Ge3–As2 2.465 → 2.433", "Ge6–As1 2.465 → 2.434", "Ge1–As1 2.465 → 2.433"], "columns": "atom | place at x = 0, in Å from the defect's middle | move to x = 1, in Å | moments at x = 0 and 1, in μB", "nearest_atoms": ["As1 | 0.78 -0.78 0.78 | 0.04 -0.04 0.04 | 0.22 0.00", "As2 | -0.78 0.78 -0.78 | -0.04 0.04 -0.04 | 0.22 0.00", "Ge1 | -0.69 -2.18 2.18 | 0.06 -0.02 0.02 | 0.04 0.00", "Ge2 | 0.69 2.18 -2.18 | -0.06 0.02 -0.02 | 0.04 0.00", "Ge3 | -2.18 -0.69 -2.18 | -0.02 0.06 -0.02 | 0.04 0.00", "Ge4 | -2.18 2.18 0.69 | -0.02 0.02 -0.06 | 0.04 0.00", "Ge5 | 2.18 0.69 2.18 | 0.02 -0.06 0.02 | 0.04 0.00", "Ge6 | 2.18 -2.18 -0.69 | 0.02 -0.02 0.06 | 0.04 0.00"]}, "curves_in_HSE06": {"columns": "x | Q in u½Å | the cell's energy in eV above its own minimum, of As_Ge–As_Ge(+1) | of As_Ge–As_Ge(0). Brackets mark a point that the curve leaves out, as one charge's electrons are changing their state there or before it, and a dash one that wasn't obtained.", "points": ["-4.79 | -11.30 | (2.644) | –", "-4.18 | -9.85 | (1.751) | –", "-2.60 | -6.12 | (0.497) | –", "-1.16 | -2.73 | 0.127 | (0.240)", "0.00 | 0.00 | 0.000 | 0.081", "0.25 | 0.59 | 0.006 | 0.047", "0.50 | 1.18 | 0.026 | 0.022", "0.75 | 1.77 | 0.059 | 0.006", "1.00 | 2.36 | 0.105 | 0.000", "2.27 | 5.34 | 0.551 | 0.158", "3.43 | 8.09 | 1.270 | 0.615", "4.62 | 10.88 | (2.194) | 1.406", "5.86 | 13.82 | – | 2.604"]}, "host_crystal": {"primitive_cell_Å": ["0.0000 2.8289 -2.8289", "-2.8285 -2.8288 0.0000", "0.0000 2.8289 2.8289"], "supercell_matrix": [[3, 6, 3], [3, 0, 3], [3, 0, -3]], "nearest_image_Å": 17, "means_over_directions_in_HSE06": {"optical_permittivity": 15.36, "static_permittivity": 15.4}, "masses_of_one_band_and_valley_in_HSE06": {"electron": {"density_of_states": 0.21, "harmonic_mean": 0.12}, "hole": {"density_of_states": 0.39, "harmonic_mean": 0.077}}}, "notes_on_the_results": {"notes_with_values_in_HSE06_unless_they_name_another_method": ["This As_Ge–As_Ge(0) lies 0.12 eV above the lowest that was found at that charge, and so is metastable. The level between the two charges' lowest states is at 0.43 eV from the valence band's edge.", "In the search for starts this pair at +1 lay above its separated parts at every Fermi level, so there it isn't bound, and would last only while they can't move.", "In r²SCAN part of the carrier's orbital lies far from the defect's middle, so its values may depend on the cell's size."]}, "run_times": ["HSE06 relaxation and search for lower electronic states in our DFT code, 4 runs (216 atoms): 36 to 51 s each on one H100.", "HSE06 in our DFT code: both charges' relaxations, the points of both curves, and the searches for lower electronic states (216 atoms): 416 s on one H100.", "HSE06 relaxation of the perfect supercell, and band edges in the primitive cell, in our DFT code (216 atoms): 15 s on one H100.", "HSE06 electron–phonon couplings with the band edges in our DFT code (216 atoms): 288 s on one H100.", "DD-r²SCAN in our DFT code: both charges' relaxations, the points of both curves, and the searches for lower electronic states (216 atoms): 606 s on one H100.", "DD-r²SCAN relaxation of the perfect supercell, and band edges in the primitive cell, in our DFT code (216 atoms): 21 s on one H200.", "HISS in our DFT code: both charges' relaxations, the points of both curves, and the searches for lower electronic states (216 atoms): 462 s on one H100.", "HISS relaxation of the perfect supercell, and band edges in the primitive cell, in our DFT code (216 atoms): 36 s on one H200.", "r²SCAN in our DFT code: both charges' relaxations, the points of both curves, and the searches for lower electronic states (216 atoms): 5,090 s on 32 vCPUs (AMD EPYC 9755).", "r²SCAN relaxation of the perfect supercell, and band edges in the primitive cell, in our DFT code (216 atoms): 46 s on 32 vCPUs (AMD EPYC)."]}